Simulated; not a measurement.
{"formula": "MgIn2Sn2", "space_group": "P4/mbm", "property": "optical response and colour of a metal", "method": {"name": "r²SCAN", "program": "dft", "known_error": "In our tests on 21 metals, its reflectance near 633 nm missed the measured one by 4 percentage points in the median, but by 19 to 28 in copper, TiN and AuAl₂, and in an earlier test by 38 in VN."}, "notes": ["The spectrum is that of independent particles, without local fields or spin–orbit coupling. The free electrons' damping isn't calculated, but taken as 0.1 eV. The transitions between bands are smeared by 0.1 eV, and their lifetimes, which would smooth peaks and dips, are left out.", "A reflectance is a flat surface's at normal incidence, and the colour is that of its mirror reflection in daylight. They and ε are means over polarisations. The film is free-standing and has that mean ε, and the sunlight is AM1.5G. The sphere is far smaller than the wavelength, and a value for a range is a mean over photon energy.", "The lowest plasmon is taken as the first energy at which ε₁ rises through zero with an ε₂ under 2, or under 5 if that zero is sharp. The strongest peak of energy loss can lie far higher. Over 8 eV ε₁ often grazes zero, so the plasmon can be many eV wide, and another zero could have counted. Its energy hasn't been tested against measurement.", "The remaining notes are on the crystal's structure and ground state.", "r²SCAN puts grey tin, the reference for Sn, about 0.1 eV per atom too far below white tin, the metal (against the real difference in Mehl et al., arXiv:2010.07168). So a metal's formation energy can be about 0.1 eV too high for each Sn atom, as our fit to measured intermetallics also finds, with a wide scatter. That changes its energy above the hull only where elemental Sn is a competing phase."], "values": {"unscreened_plasma_energy_of_free_electrons_eV": 6.2, "least_unscreened_plasma_energy_over_polarisations_eV": 5.86, "polarisation_of_plasmon_and_onset": "along c", "lowest_plasmon_eV": 12.01, "interband_onset_eV": null, "reflectance_percent": {"450 nm": 80, "550 nm": 79, "633 nm": 79, "650 nm": 79}, "permittivity_at_633_nm": {"ε1": -28, "ε2": 29}, "interband_ε2": {"0.5 eV": 146, "0.75 eV": 90, "1 eV": 65, "1.25 eV": 48, "1.5 eV": 47, "2 eV": 27, "3 eV": 9.9, "5 eV": 2.0}, "plasmonic_quality_−ε1/ε2_at_633_nm": 0.98, "colour_CIELAB": {"L*": 91, "a*": 0, "b*": -1, "C*": 1}, "sunlight_absorbed_by_an_opaque_piece_percent": 20, "daylight_through_a_10_nm_film_percent": 13, "width_of_hyperbolic_range_eV": 0.0, "absorption_of_a_small_sphere_in_water_um2_per_um3": {"400 to 700 nm": 7.1, "700 to 1350 nm": 2.1}, "mean_interband_ε2_from_800_to_2500_nm": 72}, "structure": {"cell": {"a": 7.73, "c": 4.529}, "sites": [["Mg", "2a", 0, 0, 0], ["In", "4h", 0.1707, 0.6707, 0.5], ["Sn", "4g", 0.3636, 0.8636, 0]], "relaxed_in": "r²SCAN", "starting_structure": "a calculated one from the Alexandria database"}, "ground_state": {"method": "r²SCAN", "program": "dft", "energy_above_hull_meV_per_atom": 152, "magnetic_order": "none"}, "notes_on_the_results": {"notes": ["The free electrons' plasma energy is 6.20 eV (5.9 across c and 6.8 along c). The plasmon is given for light polarised along c, where the crystal conducts best. With the transitions between bands, the lowest plasmon lies at 12.01 eV, where that polarisation's ε₁ rises through zero and ε₂, with the free electrons' part, is 0.16.", "For light polarised along c, the ε₂ of the transitions between bands is already over 1 at 0.3 eV, the lowest energy that is looked at, so no onset is given. A clear window, in which it stays under 1 just above the plasmon, is looked for only where the plasmon lies under 5 eV.", "At 633 nm, depending on the polarisation, it reflects 77% across c and 82% along c, a contrast of 5 points.", "The absorption of a small sphere of it in water has no strong, clear peak between 0.5 and 5 eV, but rises to 101 μm² per μm³ by 5 eV. The sphere's plasmon needs ε₁ near −3.5 and a small ε₂.", "The remaining notes are on the crystal's structure and ground state.", "Another structure of this formula, one from Alexandria in space group C2/m, lies 54 meV per atom below the crystal."]}, "run_times": {"this_property": ["r²SCAN single point with independent-particle optics (10 atoms, 216 k-points, 141 bands, k·p interpolation between the k-points): 2.0 min on 4 vCPUs (Intel Xeon)."]}}